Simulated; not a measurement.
{"formula": "YZnPO", "space_group": "R-3m", "property": "point defect", "of": {"defect": "O vacancy"}, "method": {"name": "r²SCAN supercell at one k-point, searched from several starting structures in PBEsol, corrected for its size, and set against HSE06's band edges", "program": "VASP 6.6.1, with our DFT code for the band edges and the permittivity, and pydefect 0.10.1 for the correction", "known_error": "Seven anion vacancies' levels were 0.6 eV from measured ones on average; formation energies were 0.5 eV off for Schottky and Frenkel pairs, nearly all in halides, and a like calculation of neutral oxygen vacancies was 0.8 eV off."}, "notes": ["Charges from +2 to 0 were calculated, in a supercell of 56 atoms whose images lie 10.3 Å apart. There, at one mean-value k-point, away from Γ, VASP relaxed five defect structures with PBEsol, and then, with r²SCAN, the best at each charge that the defect held. A relaxation stops, often at its first step in the second functional, once it is predicted to gain under 4 meV more in the first or 8 meV in the second, and that gain is counted. One that runs out of steps may have up to 50 meV left. The size correction (after Kumagai and Oba) uses a static permittivity of 16 to 21 by axis.", "O₂ is taken as no richer than at 1000 K and 1 bar, and all else is at 0 K.", "The remaining notes are on the crystal's structure and ground state.", "The gap in r²SCAN is typically 20 to 30% too narrow, by our tests."], "caution": "Some of these results are doubtful; see the notes after them.", "values": {"host_band_gap_eV": 2.04, "stable_charges": [2, 1, 0], "further_charges_may_be_stable": true, "transition_levels": [{"charges": "+2/+1", "above_valence_band_eV": 0.33, "below_conduction_band_eV": 1.72}, {"charges": "+1/0", "above_valence_band_eV": 0.96, "below_conduction_band_eV": 1.09}], "formation_energy_with_fermi_level_at_valence_band_top_eV": {"+2": 0.66, "+1": 0.99, "0": 1.95}, "formation_energy_with_fermi_level_in_mid_gap_eV": 1.95, "growth_for_these_energies": {"favours_the_defect": "most", "chemical_potentials_from_elements_at_0_K_eV": {"O": -4.61}, "in_equilibrium_with": ["elemental Zn", "solid YP from the Materials Project"]}, "opposite_growth": {"chemical_potentials_from_elements_at_0_K_eV": {"O": -3.87}, "in_equilibrium_with": ["solid Y₂O₃ from the Materials Project", "solid Zn₃P₂ from the Materials Project", "solid YPO₄ from the Materials Project"], "adds_to_formation_energy_eV": 0.74}, "unpaired_electrons": {"+2": 0, "+1": 1, "0": 0}, "capture_of_a_carrier": {"charge_before": 1, "captures": "electron", "zero_phonon_line_eV": 1.09, "relaxation_energy_eV": 0.35, "mean_phonon_energy_meV": 35, "huang_rhys_factor": 9.8, "classical_barrier_to_nonradiative_capture_eV": 0.4, "emission_peak_if_radiative_eV": 0.74, "emission_width_at_300_K_eV": 0.34}}, "structure": {"cell": {"a": 3.875, "c": 30.299}, "sites": [["Y", "6c", 0, 0, 0.1203], ["Zn", "6c", 0, 0, 0.3037], ["P", "6c", 0, 0, 0.3877], ["O", "6c", 0, 0, 0.1945]], "relaxed_in": "r²SCAN", "starting_structure": "a calculated one from the Materials Project"}, "ground_state": {"method": "r²SCAN", "program": "our DFT code", "energy_above_hull_meV_per_atom": 0, "magnetic_order": "none"}, "notes_on_the_results": {"notes": ["Aligned by the mean electrostatic potential, HSE06's valence-band top lies 0.29 eV below r²SCAN's, and its conduction-band bottom 0.18 eV above r²SCAN's, whose gap is 1.57 eV with the supercell's settings. Unless it is said below, a deep level stays put while those edges move, so its depth changes by that edge's shift.", "At a charge of +2, its 4 nearest Y (at first 2.25 to 2.31 Å away) move about 0.25 Å outwards. At a charge of +1, with one unpaired electron and 73% of the atoms' spin on four Y, its 4 nearest Y (at first 2.25 to 2.31 Å away) move about 0.15 Å outwards. At a charge of 0, its 4 nearest Y (at first 2.25 to 2.31 Å away) move about 0.1 Å outwards.", "At a charge of +1 the defect can capture an electron from the conduction-band bottom, which frees 1.09 eV. The atoms then move, by 1.6 amu^½ Å in mass-weighted distance, and give 0.35 eV to phonons, so the emission peaks at 0.74 eV. Of that relaxation, 0.14 eV is the correction for the cell's size, mostly for the ions' polarisation beyond it. The motion and its forces are only those within the cell. By the forces that set off that motion, the phonons' mean energy is 35 meV, and so the Huang–Rhys factor is 9.8. That makes the band 0.26 eV wide at half its height in the cold, and 0.34 eV at 300 K. The two states' parabolas cross 0.40 eV up, which is the classical barrier to capture without light. Any error in HSE06's gap passes into these energies. Stiff modes rule the phonons' mean energy, so the Huang–Rhys factor is a lower bound. In our tests in GaN, this method's emission peaks were 0.15 to 0.9 eV too low.", "No run was made at a negative charge, since the search stops where PBEsol shows no level of the defect's own for more electrons, so such a state isn't ruled out.", "With the Fermi level at the conduction-band bottom, P on O's site and a distant vacancy of P together cost 0.7 eV less, so there this vacancy may turn into such a pair.", "The remaining notes are on the crystal's structure and ground state.", "Learned potentials relaxed some other structures of this formula and put them higher, and DFT didn't calculate them, so one may still be lower."]}, "run_times": {"this_property": ["Our DFT code, r²SCAN single point (8 atoms, 100 k-points): 6 s on 4 vCPUs (AMD EPYC).", "Our DFT code, HSE06 single point with band energies (8 atoms, 100 k-points, bands at 2 k-points): 32 s on 16 vCPUs (AMD EPYC).", "Our DFT code, r²SCAN single point with band energies (8 atoms, 169 k-points, bands at 4 k-points): 7 s on 4 vCPUs (AMD EPYC).", "Our DFT code, r²SCAN DFPT Γ-point phonons, permittivity and Born charges with their ground state (8 atoms, 121 k-points, further k-points of its own for the field's response): 25 s on 16 vCPUs (AMD EPYC).", "pydefect, finite-size charge corrections, 6 runs: 2 to 3 s each on 4 vCPUs (AMD EPYC), summing to 16 s.", "Its runs, timed or not, include those on the perfect crystal, and any on an element, but not those behind its hull of competing phases."]}}